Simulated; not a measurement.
{"formula": "RbAuSe", "space_group": "Cmcm", "property": "large polarons", "method": {"name": "r²SCAN+rVV10, by Fröhlich's model and Feynman's solution of it, from the band masses, the Born charges and the vibrations at Γ, with the response to a field in r²SCAN", "program": "dft", "known_error": "In our tests on six simple semiconductors and halides, the electrons' coupling lay within 20% of the value that follows from measurements in five (listed by Devreese, arXiv:cond-mat/0004497) and was half of it in CuCl (whose measured phonon we took from memory), and holes, edges of d or f bands and compounds of Pb, Bi or Po weren't tested."}, "notes": ["Spin–orbit coupling is left out. Where an edge is made of the levels of Au or Se, other than s levels, it can change that carrier's mass severalfold, and the other values change with the mass.", "Masses are in electron masses, at the polar phonons' energy from each band edge, and α is the Fröhlich coupling. The model leaves out short-range forces, which can trap a carrier whatever its α.", "Here k is in the reciprocal vectors of the cell that is given.", "The remaining notes are on the crystal's structure and ground state.", "The gap in r²SCAN+rVV10 is typically 20 to 30% too narrow, by our tests.", "With spin–orbit coupling a gap in r²SCAN+rVV10 is usually too narrow, so it needn't be nearer the real one than the gap without."], "caution": "Some of these results are doubtful; see the notes after them.", "values": {"electron_frohlich_coupling": 1.72, "electron_polaron_binding_meV": 22, "electron_polaron_mass_m_e": 0.51, "hole_frohlich_coupling": 2.55, "hole_polaron_binding_meV": 34, "hole_polaron_mass_m_e": 1.4, "mean_longitudinal_polar_phonon_meV": 13}, "structure": {"cell": {"a": 6.719, "b": 8.348, "c": 6.688}, "sites": [["Rb", "4c", 0, 0.3686, 0.25], ["Au", "4a", 0, 0, 0], ["Se", "4c", 0, 0.788, 0.25]], "relaxed_in": "r²SCAN+rVV10", "starting_structure": "a measured one from the Crystallography Open Database"}, "ground_state": {"method": "r²SCAN+rVV10", "program": "dft", "energy_above_hull_meV_per_atom": 0, "magnetic_order": "none"}, "notes_on_the_results": {"notes": ["ε∞ is 4.58 and ε₀ is 7.27, and 1/ε∞ − 1/ε₀, as a mean over directions, is 0.0809. The longitudinal polar modes that screen most lie between 8 and 29 meV. One mean stands for them only roughly.", "Electrons, at a point near k = (0, 0.15, 0): the conductivity mass is 0.36, and α uses ⟨√m⟩² = 0.39. Summed over the polar modes, α is 1.72, and with a mean phonon of 13 meV the length √(ħ/2mω) is 28.0 Å. The polaron is bound by 22.0 meV, and its mass is 0.51. By direction and band, the masses run from about 0.27 to 0.92 or more, so one mass stands for them only roughly.", "Holes, at the zone-boundary point k = (0, 1, 0): the conductivity mass is 0.79, and α uses ⟨√m⟩² = 0.88. Summed over the polar modes, α is 2.55, and with a mean phonon of 13 meV the length √(ħ/2mω) is 18.4 Å. The polaron is bound by 33.5 meV, and its mass is 1.4. With the band's anisotropy, the coupling is taken to add to the polaron's mass as α = 2.91 would in a round band. By direction and band, the masses run from about 0.48 to 2.4 or more, so one mass stands for them only roughly.", "The lowest vibration at Γ, at 19 cm⁻¹, is too near zero to tell whether the crystal would distort."]}, "run_times": {"this_property": ["r²SCAN+rVV10 finite-difference Γ-point phonons with their ground state (6 atoms, 72 k-points): 28 s on 16 vCPUs (Intel Xeon).", "r²SCAN DFPT permittivity and Born charges with their ground state (6 atoms, 72 k-points, further k-points of its own for the field's response): 23 s on 4 vCPUs (Intel Xeon 6975P-C).", "r²SCAN+rVV10 single point with band energies, 3 runs (6 atoms, 60 k-points): from 9 s (bands at 1 k-point) to 17 s (bands at 56 k-points) on 4 vCPUs, summing to 39 s.", "Together these used 12 vCPU-minutes."]}}